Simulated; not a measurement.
{"formula": "CsV3O6(SeO3)2", "space_group": "P6_3", "property": "effective masses", "method": {"name": "r²SCAN without spin–orbit coupling or phonons, as the bare bands' conductivity masses, averaged over each edge's carriers at 300 K", "program": "The DFT code and BoltzTraP2 26.3.1"}, "notes": ["A carrier's mass is the harmonic mean over directions.", "The distance to the next band is the least at one k-point, among the states within 0.1 eV of the edge.", "Values are capped at 50 mₑ. A heavier mass is only rough, and the interpolation's noise can make it far too light.", "The remaining notes are on the crystal's structure and ground state.", "In a chromate or an alkali metal's vanadate, the gap in r²SCAN can be too wide, as four were by 15 to 23% in our tests."], "caution": "Some of these results are doubtful; see the notes after them.", "structure": {"cell": {"a": 7.124, "c": 11.732}, "sites": [["Cs", "2b", "1/3", "2/3", -0.0063], ["V", "6c", 0.1225, 0.3331, 0.3115], ["Se", "2a", 0, 0, 0.0942], ["Se", "2b", "1/3", "2/3", 0.5323], ["O", "6c", 0.0819, 0.5377, 0.2856], ["O", "6c", 0.1164, 0.8663, 0.1572], ["O", "6c", 0.121, 0.8704, 0.8426], ["O", "6c", 0.1995, 0.7834, 0.471]], "relaxed_in": "r²SCAN", "starting_structure": "a measured one from the Crystallography Open Database"}, "values": {"electron_mass_mₑ": 9.3, "electron_masses_by_direction_mₑ": {"in the ab plane": 7.0, "along c": 26}, "electron_density_of_states_mass_mₑ": 14, "effective_density_of_conduction_states_at_300_K_per_cm3": 1.3e+21, "conduction_bottom_at": "A", "distance_to_the_next_conduction_band_eV": 0.0, "hole_mass_mₑ": 5.0, "hole_masses_by_direction_mₑ": {"in the ab plane": 3.4, "along c": "over 50"}, "hole_density_of_states_mass_mₑ": 15, "effective_density_of_valence_states_at_300_K_per_cm3": 1.4e+21, "valence_top_at": "H", "distance_to_the_next_valence_band_eV": 0.0}, "ground_state": {"method": "r²SCAN", "program": "dft", "energy_above_hull_meV_per_atom": 0, "magnetic_order": "none"}, "notes_on_the_results": {"notes": ["Two bands meet at the conduction bottom, to within 5 meV.", "Holes, whose edge lies at H: 3.37 mₑ in the ab plane and 960 along c, with a harmonic mean of 5.04. Their density-of-states mass, with all bands and valleys, is 14.9 mₑ. Two bands meet at the edge, to within 5 meV."], "on_the_method": {"known_error": "We have no test on bands as narrow as its electrons' and holes', whose masses depend strongly on the functional, and whose real carriers often hop as small polarons."}}, "run_times": {"this_property": ["r²SCAN single point with band energies, 4 runs (36 atoms, 32 k-points): from 17 s (bands at 24 k-points) to 2.1 min (bands at 320 k-points) on 16 vCPUs (AMD EPYC), summing to 5.6 min.", "r²SCAN single point with band energies (36 atoms, 32 k-points, bands at 2 k-points): 26 s on 4 vCPUs (AMD EPYC).", "BoltzTraP2, band interpolation and Boltzmann transport (36 atoms, 14 bands, 126 irreducible k-points): 4 s on 4 vCPUs (Intel Xeon).", "Together these used 92 vCPU-minutes."]}}